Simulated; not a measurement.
{"formula": "LaSc2Zn3", "space_group": "P4/mmm", "property": "orbital make-up of the electronic states", "method": {"name": "r²SCAN, with Löwdin's projections of the states", "program": "our DFT code", "known_error": "In our tests on 61 crystals, our DFT code and VASP agreed within 0.05 eV on a centre and 1 point on a share nine times in ten, but another choice of orbitals often changes a share by 10 to 60% of itself, and typically moves a centre by 0.1 eV, or by 0.3 for an early metal's d and 0.7 for a metal's p."}, "notes": ["Our DFT code projects the states on free atoms' orbitals, made orthogonal by Löwdin's method, and our own script averages over energy, so counts and shares are approximate.", "A shell's centre is the mean energy of the middle 80% of its filled states, over all its element's atoms, and its marks are the means around their 10% and 90% points. Its count includes its share of the bonds, so a formally empty shell has one too.", "In our tests against measurement (in arXiv:1505.05245 and arXiv:2007.11150), r²SCAN put the d states of Zn and Cd 1.6 to 3.2 eV too high.", "Energies are from the Fermi level, and states are counted down to −12 eV, or −17 for La 5d, Sc 3d and Zn 3d. A shell may have gaps between its marks, so its centre is a mean and needn't be a level. Weight in a distant band can pull a mark far out, and the centre too.", "Densities of states are of both spins, and are converged to about 5%, except beside narrow peaks and in dips. Those at the Fermi level are averaged over about 0.1 eV, so beside a steep edge they take in its tail.", "The rest of the states lies in shells that aren't named, such as most elements' outer s, or in no orbital, as between the atoms. Most metals' empty p shells aren't projected on, so their neighbours' counts and shares take in part of that weight.", "The d shells of La and Sc are wide enough to take in part of the neighbours' states, so their weight in the filled states and at the Fermi level can be too high.", "The f shell of La is empty in the free atom, so its count is mixed in from other states, and its weight in the filled states and at the Fermi level depends much on the projection."], "caution": "The crystal's structure or ground state is in some doubt; see the notes after the results.", "structure": {"cell": {"a": 3.434, "c": 10.601}, "sites": [["La", "1a", 0, 0, 0], ["Sc", "2g", 0, 0, 0.3471], ["Zn", "1d", 0.5, 0.5, 0.5], ["Zn", "2h", 0.5, 0.5, 0.2056]], "relaxed_in": "r²SCAN", "starting_structure": "a calculated one from the Alexandria database"}, "values": {"filled_shells": {"La 5d": {"electrons_per_atom": 2.8, "centre_eV": -1.59, "lower_mark_eV": -4.7, "upper_mark_eV": -0.2}, "La 4f": {"electrons_per_atom": 0.2, "centre_eV": -0.93, "lower_mark_eV": -3.6, "upper_mark_eV": -0.1}, "Sc 3d": {"electrons_per_atom": 2.1, "centre_eV": -1.5, "lower_mark_eV": -4.6, "upper_mark_eV": -0.2}, "Zn 3d": {"electrons_per_atom": 9.9, "centre_eV": -7.21, "lower_mark_eV": -7.3, "upper_mark_eV": -7.0}}, "states_at_the_fermi_level_per_eV_per_atom": 0.83, "mean_states_per_eV_per_atom_in_ranges_from_the_fermi_level": {"−1.5 to 0 eV": 0.73, "−0.3 to 0 eV": 0.83, "0 to 0.3 eV": 0.94, "0 to 1.5 eV": 0.9}, "shares_at_the_fermi_level_percent": {"Sc 3d": 46, "La 5d": 29, "La 4f": 3, "Zn 3d": 1, "the rest": 20}, "states_at_the_fermi_level_per_eV_per_atom_of_its_element": {"La 5d": 1.46, "La 4f": 0.14, "Sc 3d": 1.16, "Zn 3d": 0.018}}, "ground_state": {"method": "r²SCAN", "program": "our DFT code", "energy_above_hull_meV_per_atom": 29, "magnetic_order": "ferromagnetic", "kind_of_order_is_decided_in_this_method": false}, "notes_on_the_results": {"notes": ["Within 1.5 eV of the Fermi level the density of states, per eV and atom and averaged over about 0.1 eV, is highest (1.47) at +1.35 eV. Within 1.5 eV of the Fermi level it is lowest (0.33) at +0.70 eV.", "The remaining notes are on the crystal's structure and ground state.", "The magnetic order is undecided, since the lowest states are too close to rank with confidence. DFT often gives a metal weak moments that the real one lacks, so this one's may not be real."]}, "run_times": {"this_property": ["Our DFT code, r²SCAN single point with density of states, 2 runs (6 atoms, 2,527-point k-mesh for the density of states, spin-polarised): 28 s (400 k-points) and 40 s (1,280 k-points) on 16 vCPUs (AMD EPYC)."]}}